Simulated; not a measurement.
{"formula": "CaZrV2O8", "space_group": "I-4m2", "property": "point defect", "of": {"defect": "Al on Zr's site"}, "method": {"name": "HSE06 supercell at one k-point, with the atoms held where r²SCAN left them after a search in PBEsol, and corrected for its size", "program": "VASP 6.6.1, with our DFT code for the band gap and the permittivities, and pydefect 0.10.1 for the correction", "known_error": "Only two deep acceptors' levels were checked, which were 0.06 and 0.13 eV deeper than measured; it binds localised holes less deeply than our study in r²SCAN, by up to 2 eV in the widest gaps."}, "notes": ["Charges from +3 to −1 were calculated, in a supercell of 72 atoms whose images lie 9.9 Å apart. There, at one mean-value k-point, away from Γ, VASP relaxed 15 defect structures with PBEsol, and then, with r²SCAN, the best at each charge that the defect held. A relaxation stops, often at its first step in the second functional, once it is predicted to gain under 4 meV more in the first or 8 meV in the second, and that gain is counted. One that runs out of steps may have up to 50 meV left. The size correction (after Kumagai and Oba) uses a static permittivity of 13 to 21 by axis.", "Only the nearest neighbours are listed, so longer bonds may be left out.", "In such a compound of V, HSE06's gap may be too wide as well as too narrow, and the levels' depths err with it.", "The remaining notes are on the crystal's structure and ground state.", "In our tests on thirteen oxides of pentavalent V, the gap in r²SCAN was from 13% narrower than the measured one to 30% wider, and more often wider."], "caution": "Some of these results are doubtful; see the notes after them.", "values": {"host_band_gap_eV": 3.98, "stable_charges": null, "transition_levels": [{"charges": "+2/0", "above_valence_band_eV": null, "below_conduction_band_eV": null}, {"charges": "0/-1", "above_valence_band_eV": 1.02, "below_conduction_band_eV": 2.96}]}, "structure": {"cell": {"a": 7.011, "c": 6.143}, "sites": [["Ca", "2a", 0, 0, 0], ["Zr", "2c", 0, 0.5, 0.25], ["V", "2b", 0, 0, 0.5], ["V", "2d", 0, 0.5, 0.75], ["O", "8i", 0.1964, 0, 0.6649], ["O", "8i", 0.3219, 0, 0.0612]], "relaxed_in": "r²SCAN", "starting_structure": "a calculated one from the Materials Project"}, "ground_state": {"method": "r²SCAN", "program": "our DFT code", "energy_above_hull_meV_per_atom": 0, "magnetic_order": "none"}, "notes_on_the_results": {"notes": ["VASP then ran HSE06 on five of the defect's structures and on the perfect cell, with the atoms held. Those are the states that were stable in r²SCAN or might become so, and the hybrid hasn't tested any other charge. The valence-band top is the perfect cell's highest level, moved by r²SCAN's step from its k-point to the true top, and the gap of 4.0 eV is HSE06's by our DFT code.", "The study in r²SCAN has these doubts. The closed shell at a charge of +1 came out unstable beside a stable open one, from whose structure it wasn't started. So a lower form or spin of it may have been missed, and its energy and levels aren't settled. By this method a hole also traps itself in the perfect crystal, by 0.35 eV, so no more than the rest of its depth binds it to the defect. The hybrid ran only on its structures, so a level beside a charge of +1 isn't settled here either.", "As the Fermi level rises through the gap, the defect's charge seems to go from +2 to 0, then −1. (+2/0) isn't settled, and came out 0.71 eV above the valence-band top and 3.27 eV below the conduction-band bottom. It takes more than one electron at once (negative U), and there the charge +1 lies 0.42 eV higher. (0/−1) lies 1.02 eV above the valence-band top and 2.96 eV below the conduction-band bottom.", "Counting from the valence-band top, the study from r²SCAN's energies, in the same gap, has (+2/0) unsettled at 0.51 eV; (0/−1) at 1.04 eV. That study's energy at a charge of 0 isn't plain r²SCAN's, whose self-interaction tends to spread a carrier. The trapped hole's energy is taken from its orbital, as calculated in the same structure without that carrier. Not all of that study's levels are settled.", "At a charge of −1, it has 5 O at 1.84 to 2.03 Å, where Zr had 8 O at 2.19 to 2.28 Å (of which 3 O are now 2.78 to 3.35 Å away), and lies 0.5 Å off the site, and one O atom has moved 0.9 Å away from the defect's site. At a charge of 0, with one unpaired electron and 56% of the atoms' spin on one O, it has 5 O at 1.84 to 2.00 Å, where Zr had 8 O at 2.19 to 2.28 Å (of which 3 O are now 2.80 to 3.68 Å away), and lies 0.5 Å off the site, and one O atom has moved 1.3 Å away from the defect's site. At a charge of +2, with one unpaired electron and 87% of the atoms' spin on two O, it has 5 O at 1.77 to 2.00 Å, where Zr had 8 O at 2.19 to 2.28 Å (of which 3 O are now 2.87 to 2.99 Å away), and lies 0.9 Å off the site, and one O atom has moved 1.1 Å towards the defect's site, and two O have formed a bond of 1.34 Å.", "At a charge of +2, HSE06 leaves a force of 1.9 eV/Å, net of any in the perfect cell, on an atom, so that state might gain up to some tenths of an eV by relaxing. With self-interaction taken out, the study in r²SCAN traps a hole 1.04 eV from the valence-band top, at a charge of 0. Methods can differ by half an eV or more on such a carrier, even on one structure."]}, "run_times": {"this_property": ["Our DFT code, r²SCAN single point (12 atoms, 4×4×4 k-mesh): 4 s on 4 vCPUs (AMD EPYC 9R45).", "Our DFT code, HSE06 single point with band energies (12 atoms, 4×4×4 k-mesh, bands at 1 k-point): 28 s on 16 vCPUs (AMD EPYC).", "Our DFT code, r²SCAN single point with band energies (12 atoms, 5×5×5 k-mesh, bands at 4 k-points): 8 s on 4 vCPUs (AMD EPYC).", "Our DFT code, r²SCAN DFPT Γ-point phonons, permittivity and Born charges with their ground state (12 atoms, 5×5×5 k-mesh, further k-points of its own for the field's response): 1.8 min on 4 vCPUs (Intel Xeon Platinum 8488C).", "pydefect, finite-size charge corrections, 34 runs: 2 to 4 s each on 4 vCPUs, summing to 88 s.", "Its runs, timed or not, include those on the perfect crystal, and the semilocal search for the defect's structures."]}}